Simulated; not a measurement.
{"formula": "V3Mn8Ga", "space_group": "P3m1", "property": "magnetic moments under pressure", "method": {"name": "r²SCAN, from cells of slightly less and more volume with the shape and atoms relaxed, at 0 K", "program": "dft", "known_error": "In our tests of r²SCAN on three strongly magnetic metals, the net moment's fall with pressure was within 12% of the measured one in two of them, but three times too small in YFe₂, and in 29 crystals whose d ln m/d ln V was 1 or more, another meta-GGA found no magnetic order in half, and typically differed by a factor of two in the rest."}, "notes": ["r²SCAN can give V, Cr or Mn moments that are too large, or that the real metal lacks, and may then make it far too soft. In one test, on ten metals in which a third or more of the atoms were of those elements and had at least 1 μB, three bulk moduli were 24 to 43% below the measured ones, and the rest within 18%.", "The remaining notes are on the crystal's structure and ground state.", "r²SCAN can give a metal moments that are too large, or that the real one lacks, and can choose the wrong order."], "structure": {"cell": {"a": 4.916, "c": 7.606}, "sites": [["V", "1a", 0, 0, 0], ["V", "1a", 0, 0, 0.385], ["V", "1b", "1/3", "2/3", 0.5098], ["Mn", "1c", "2/3", "1/3", 0.4337], ["Mn", "1c", "2/3", "1/3", 0.9385], ["Mn", "3d", 0.4933, 0.5067, 0.1892], ["Mn", "3d", 0.8388, 0.1612, 0.686], ["Ga", "1b", "1/3", "2/3", 0.8759]], "relaxed_in": "r²SCAN", "starting_structure": "a guess, made by putting other elements into a structure that a learned potential had relaxed, and scaling its cell"}, "values": {"log_moment_slope_with_log_volume": 2.08, "hydrostatic_bulk_modulus_GPa": 72.3}, "ground_state": {"method": "r²SCAN", "program": "dft", "energy_above_hull_meV_per_atom": 261, "magnetic_order": "ferrimagnetic"}, "notes_on_the_results": {"notes": ["With 2% less and more volume (steps of 0.02 in ln V), and the shape and atoms relaxed, in the same magnetic order, the pressure changes by +1.44 and −1.45 GPa, which is a bulk modulus of 72.3 GPa. Each 1% of volume changes a by 0.39% and c by 0.22%.", "The integral of the spin density's size, which is 2.42 μB per atom, changes by −4.41% when squeezed and by +3.93% when stretched, so d ln m/d ln V is 2.08. The net moment changes by −0.081 and +0.051 μB per formula unit."]}, "run_times": {"this_property": ["r²SCAN relaxation in a fixed cell, 7 runs (12 atoms, 700 k-points, spin-polarised): from 24 s (1 step) to 1.7 min (4 steps) on 16 vCPUs, summing to 8.1 min."]}}